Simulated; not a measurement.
{"formula": "CsK2PdF6", "space_group": "P2_1/c", "property": "relaxed structure and formation energy", "method": {"name": "r²SCAN", "program": "dft", "known_error": "On oxides and halides in our tests, it missed measured formation enthalpies by 0.07 eV per atom and volumes by 1% on average. Its competing phases and elements may have used any of our builds. Put on one zero, their energies agreed within 0.13 meV per atom in nine of ten, but about one magnetic run in fifty ended in another state."}, "notes": ["DFT took every step of the relaxation. No distortion of lower symmetry was looked for, except any that an order of spins or orbitals brings, so the crystal may be unstable against one.", "The hull is built from a list of measured and predicted phases of these elements, in the same method. Most of those were relaxed by a learned potential and then loosely by DFT, which in a few left the potential's cell as it was.", "In our tests the cohesive energies of 22 transition metals missed by 0.4 eV per atom on average, and a compound carries its elements' errors in proportion.", "A label such as F1 counts that element's sites, in the structure's order.", "The formation energy is relative to bcc Cs, bcc K, fcc Pd (ferromagnetic in r²SCAN, unlike the real metal; the moments lower that metal by about 10 meV per Pd atom) and F₂ molecules.", "r²SCAN can choose the wrong magnetic order, or give one to a crystal that really has none."], "caution": "Some of these results are doubtful; see the notes after them.", "values": {"formation_energy_eV_per_atom": -2.435, "energy_above_hull_meV_per_atom": 50, "cohesive_energy_eV_per_atom": 3.61, "band_gap_eV": 1.0, "gap_is_direct": false, "least_direct_gap_eV": 1.04, "density_g_per_cm3": 3.75, "volume_Å3_per_atom": 19.1, "magnetic_order": "ferromagnetic", "kind_of_order_is_decided_in_this_method": false, "net_moment_μB_per_formula_unit": 1.0, "dimensions_of_bonding": 3, "is_polar": false, "nearest_neighbours_Å": {"Pd–F": 1.95, "K–F": 2.55, "Cs–F": 2.81}, "neighbours": {"Cs": "6 F (2 at 2.81, 2 at 2.98 and 2 at 3.19 Å) [4 more F at 3.81 Å]", "K": "6 F at 2.55 to 2.79 Å", "Pd": "6 F (2 at 1.95, 2 at 2.00 and 2 at 2.18 Å) [PdF₆ octahedron, uneven bonds]", "F1": "1 Pd at 2.18 Å, 2 K at 2.55 and 2.58 Å and 1 Cs at 2.98 Å", "F2": "1 Pd at 1.95 Å, 2 K at 2.63 and 2.79 Å and 1 Cs at 2.81 Å", "F3": "1 Pd at 2.00 Å, 2 K at 2.67 and 2.75 Å and 1 Cs at 3.19 Å"}, "shortest_distances_of_other_pairs_Å": {"K–Pd": 3.7, "Cs–K": 3.86}, "lowest_mixture_of_other_formulas": [{"formula": "Cs2KPdF6", "space_group": "I4/mmm", "share_of_atoms": 0.5, "formation_energy_eV_per_atom": -2.499, "structure_is_from": "the Materials Project"}, {"formula": "K2PdF6", "space_group": "P-3m1", "share_of_atoms": 0.225, "formation_energy_eV_per_atom": -2.335, "structure_is_from": "the Materials Project"}, {"formula": "K2PdF4", "space_group": "C2/m", "share_of_atoms": 0.175, "formation_energy_eV_per_atom": -2.387, "structure_is_from": "the Materials Project"}, {"formula": "KF", "space_group": "Fm-3m", "share_of_atoms": 0.1, "formation_energy_eV_per_atom": -2.929, "structure_is_from": "the Materials Project"}], "energy_above_that_mixture_meV_per_atom": 50, "lower_form_from_a_second_start": {"space_group": "P2_1/c", "cell": {"a": 6.25, "b": 6.877, "c": 11.055, "beta": 126.94}, "sites": [["Cs", "2a", 0, 0, 0], ["K", "4e", 0.2424, 0.0337, 0.7273], ["Pd", "2d", 0.5, 0, 0.5], ["F", "4e", 0.1893, 0.1214, 0.3137], ["F", "4e", 0.2518, 0.6496, 0.0169], ["F", "4e", 0.4753, 0.2301, 0.6295]]}}, "structure": {"cell": {"a": 6.207, "b": 6.844, "c": 10.89, "beta": 124.34}, "sites": [["Cs", "2a", 0, 0, 0], ["K", "4e", 0.2299, 0.0222, 0.7277], ["Pd", "2d", 0.5, 0, 0.5], ["F", "4e", 0.1715, 0.1391, 0.3015], ["F", "4e", 0.2494, 0.6481, 0.0175], ["F", "4e", 0.482, 0.2116, 0.62]], "relaxed_in": "r²SCAN", "before_relaxation": {"source": "a calculated one from the Alexandria database", "space_group": "P2_1/c", "cell": {"a": 6.404, "b": 6.764, "c": 11.098, "beta": 123.49}, "sites": [["Cs", "2a", 0, 0, 0], ["K", "4e", 0.253, 0.0421, 0.7414], ["Pd", "2d", 0.5, 0, 0.5], ["F", "4e", 0.1548, 0.1061, 0.2969], ["F", "4e", 0.2968, 0.663, 0.0476], ["F", "4e", 0.4583, 0.2314, 0.601]]}}, "notes_on_the_results": {"notes": ["The lowest orders that were compared lie within 1 meV per magnetic atom of each other, so in this method the crystal would order only below about 10 K, if at all, unless other pairs of spins couple more strongly.", "Started from a learned potential's guess instead, DFT relaxes the crystal into another form, with space group P2_1/c and 18.99 Å³ per atom, which is 4 meV per atom lower. That form is ferromagnetic, with moments of up to 0.61 μB within atomic spheres.", "Neighbours in that form: Cs has 6 F (2 at 2.82 and 4 at 3.03 Å) [2 more F at 3.73 Å]. K has 6 F at 2.57 to 2.73 Å [1 more F at 3.46 Å]. Pd has 6 F (2 at 1.96, 2 at 1.98 and 2 at 2.20 Å). F1 has 1 Pd at 1.98 Å, 2 K at 2.65 and 2.67 Å and 1 Cs at 3.03 Å. F2 has 1 Pd at 1.96 Å, 2 K at 2.68 and 2.73 Å and 1 Cs at 2.82 Å. F3 has 1 Pd at 2.20 Å, 2 K at 2.57 and 2.65 Å and 1 Cs at 3.03 Å. The shortest K–Pd distance is 3.72 Å and Cs–K 3.78 Å.", "The other values and the later notes are of the crystal, and not of that form.", "Another structure of this formula, one from the Materials Project in space group Fm-3m, lies 116 meV per atom above the crystal.", "The magnetic order is undecided, since the lowest states are too close to rank with confidence.", "The band gap is indirect, from the zone-boundary point k = (0.5, 0, 0) to Γ. Both edges of the gap belong to the majority spin. The least direct gap within one spin lies at Γ. Here k is in the reciprocal axes of the conventional cell.", "Without a U, the gap in r²SCAN of a compound with moments on an open d shell can be several times too narrow."]}, "run_times": {"relaxation_and_ground_state": ["The learned potential PET-MAD, first guess at the structure, which DFT may not use (20 atoms): 18 s on 4 vCPUs (AMD EPYC).", "r²SCAN single point, 8 runs (20 atoms): from 6 s (24 k-points, light settings) to 43 s (24 k-points, spin-polarised) on 4 vCPUs, summing to 2.8 min.", "r²SCAN single point, 22 runs (spin-polarised): from 4 s (20 atoms, 24 k-points, light settings) to 37 s (40 atoms, 18 k-points, light settings) on 16 vCPUs, summing to 5.7 min.", "r²SCAN relaxation, 3 runs (20 atoms, 24 k-points, spin-polarised): from 14 s (2 steps) to 27 s (6 steps) on 16 vCPUs, summing to 57 s.", "r²SCAN single point with band energies, 2 runs (20 atoms, 96 k-points, spin-polarised): 39 s (bands at 54 k-points) and 40 s (bands at 80 k-points) on 16 vCPUs (Intel Xeon).", "Together these used 2.3 vCPU-hours."]}}